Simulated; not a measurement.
{"formula": "SbSI", "space_group": "Pnma", "property": "relaxed structure and ground state", "method": {"name": "r²SCAN+D4", "program": "dft", "in_general": "The crystal is relaxed with density functional theory in a plane-wave PAW code, using r²SCAN+D4, with spin. That is r²SCAN, a meta-GGA functional, with the D4 correction for dispersion forces. DFT starts from a learned potential's guess (PET-MAD or PET-OMat) where that lies near the starting structure, and from the starting structure too where the guess goes far. A few collinear magnetic orders are tried wherever a moment survives, and the relaxation keeps the starting symmetry unless such an order lowers it. All this is at 0 K, for perfectly ordered crystals, without zero-point energy, spin–orbit coupling or a Hubbard U. D4 adds an attraction between pairs of atoms, whose strength goes by their elements, their numbers of neighbours and their estimated charges, and a term for triples. For many elements the pairs' strength can change abruptly with the number of neighbours, which put steps of up to 40 meV per atom in the energies of their measured crystals as we scaled the cells. Such steps turned up with Be, Na, Mg, K, Ca, Cr, Mn, Fe, Co, Ni, Rb, Sr, Tc, Ru, Pd, In, Sn, Cs, Ba, Eu, Re, Os, Tl and Pb, though seldom with some of them. Smaller ones, of up to about 7 meV per atom, also turned up with some of the other elements, most often Mo and W.", "caveats": ["Spin–orbit coupling, which is left out, may narrow this gap. In our tests on 207 iodides, pooled over methods from PBE and r²SCAN to hybrids and G₀W₀, it took 0.2 eV off the gap in the median, and up to 0.5."]}, "structure": {"cell": {"a": 8.712, "b": 4.091, "c": 10.299}, "sites": [["Sb", "4c", 0.114, 0.25, 0.1243], ["S", "4c", 0.3467, 0.25, 0.4567], ["I", "4c", 0.0108, 0.25, 0.6745]], "relaxed_in": "r²SCAN+D4", "starting_structure": "a measured one from the Crystallography Open Database", "before_relaxation": {"space_group": "Pnma", "cell": {"a": 8.52, "b": 4.1, "c": 10.13}, "sites": [["Sb", "4c", 0.1189, 0.25, 0.1243], ["S", "4c", 0.3404, 0.25, 0.4502], ["I", "4c", 0.008, 0.25, 0.6724]]}}, "values": {"volume_Å3_per_atom": 30.59, "density_g_per_cm3": 5.08, "formation_energy_eV_per_atom": -0.373, "band_gap_eV": 1.92, "least_direct_gap_eV": 2.02, "magnetic_order": "none"}, "measured": ["Measured at an unlisted temperature: a = 8.520 Å, b = 4.100 Å and c = 10.130 Å (Kikuchi et al., Journal of the Physical Society of Japan 23, 337, 1967; COD 1537520). The relaxed volume is 3.7% larger. In the measured cell, the relaxed fractional coordinates put every atom within 0.09 Å of its measured place."], "notes_on_the_results": {"notes": ["Relaxed SbSI: space group Pnma, 12 atoms in the primitive cell, 30.59 Å³ per atom, 5.08 g/cm³", "Neighbours: Sb has 3 S (1 at 2.47 and 2 at 2.70 Å) and 2 I at 3.11 Å. S has 3 Sb (1 at 2.47 and 2 at 2.70 Å). I has 2 Sb at 3.11 Å (82° apart). The shortest Sb–Sb distance is 3.83 Å.", "The strongest bonds, judged by their lengths, form chains, and the shortest contact between those is S–I at 3.69 Å.", "Formation energy: −0.373 eV per atom, from rhombohedral Sb (space group R-3m), orthorhombic S₈ (space group Fddd) and solid I₂ (space group Cmce).", "Magnetism: no moments survive from a start with parallel spins.", "Band gap (r²SCAN+D4): 1.92 eV, indirect, from a point near k = (0.5, 0.14, 0) to a point near k = (0.33, 0, 0.44). The least direct gap is 2.02 eV, at a point near k = (0.25, 0, 0.33). Spin–orbit coupling, which is left out, may narrow this gap. In our tests on 207 iodides, pooled over methods from PBE and r²SCAN to hybrids and G₀W₀, it took 0.2 eV off the gap in the median, and up to 0.5. Here k is in the reciprocal axes of the conventional cell."]}, "run_times": {"this_calculation": ["r²SCAN+D4 single point (12 atoms, 36 k-points, spin-polarised): 95 s on 4 vCPUs (Intel Xeon).", "r²SCAN+D4 relaxation (12 atoms, 36 k-points, 11 steps): 2.5 min on 4 vCPUs (Intel Xeon).", "r²SCAN+D4 relaxation (12 atoms, 120 k-points, 4 steps): 13 s on 16 vCPUs (AMD EPYC).", "r²SCAN+D4 single point with band energies, 2 runs (12 atoms, 36 k-points): 7 s (bands at 61 k-points) and 21 s (bands at 68 k-points) on 16 vCPUs.", "r²SCAN+D4 single point with band energies, 4 runs (12 atoms, 36 k-points): from 19 s (bands at 10 k-points) to 39 s (bands at 37 k-points) on 4 vCPUs (AMD EPYC), summing to 1.9 min.", "Together these used 35 vCPU-minutes."]}}